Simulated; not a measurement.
{"formula": "ZrW2O8", "space_group": "Pmn2_1", "property": "lattice thermal conductivity", "of": {"temperature_K": 300}, "method": {"name": "the phonons' Boltzmann equation with three-phonon, four-phonon and isotope scattering, and wave-like tunnelling between branches, on forces from r²SCAN", "program": "The DFT code, phono3py 4.13 and FourPhonon 1.3, with our own scripts for the force constants", "known_error": "In our tests near 300 K, some in PBEsol, crystals that were too anharmonic for this method or had imaginary modes came out at 0.3 to 4 times the measured value."}, "notes": ["The crystal is taken as perfectly ordered, and any mixing of its elements on one kind of site, as in a solid solution, would usually lower the conductivity, and greatly if their masses differ widely.", "An element's sites are numbered in the order in which the structure lists them.", "Wavevectors q are in the reciprocal axes of the conventional cell.", "The values leave out spin–orbit coupling.", "The remaining notes are on the crystal's structure and ground state.", "In a wide-gap oxide of Ti, V, Nb, Ta, Mo or W, the gap in r²SCAN is typically 0 to 15% below the measured edge of absorption, by our tests."], "caution": "Some of these results are doubtful; see the notes after them.", "structure": {"cell": {"a": 5.931, "b": 7.301, "c": 9.2}, "sites": [["Zr", "2a", 0, 0.2382, 0], ["W", "2a", 0, 0.0837, 0.4043], ["W", "2a", 0, 0.5363, 0.67], ["O", "2a", 0, 0.1288, 0.2139], ["O", "2a", 0, 0.2867, 0.5027], ["O", "2a", 0, 0.3404, 0.7933], ["O", "2a", 0, 0.7151, 0.7906], ["O", "4b", 0.2433, 0.4191, 0.0697], ["O", "4b", 0.2427, 0.9506, 0.4508]], "relaxed_in": "r²SCAN", "starting_structure": "a guess, made by putting other elements into another crystal's structure, and relaxing or resizing it with learned potentials"}, "values": {"conductivity_W_per_m_K": null}, "ground_state": {"method": "r²SCAN", "program": "dft", "energy_above_hull_meV_per_atom": 46, "magnetic_order": "none"}, "notes_on_the_results": {"notes": ["The conductivity isn't settled, since the calculation gives its phonons a mean width of 8.9% of their frequencies, which is too wide for the method, whose limit is 8%. That width may be the method's error, since the crystal has stiff bonds, with phonons up to 1041 cm⁻¹, and where such bonds swing, as in a molecular ion, this method can overstate four-phonon scattering. Without four-phonon scattering, whose calculated rates are unsure once they are so high, the mean width would be 4.6%. The fitted force constants give no imaginary phonon.", "The solution itself came to 0.80 W/(m K), as a mean over directions. That and the figures below may be far off, and count as no values. In our tests, crystals that were too anharmonic mostly came out at 0.4 to 0.9 times their measured conductivities, but CuI at 4 times. The force constants were fitted to the forces in 70 randomly displaced supercells, with Born charges found by perturbation theory with r²SCAN.", "By direction, the solution came to 0.97 W/(m K) along a, 0.65 along b and 0.79 along c.", "The heat capacity is 1.70 MJ/(m³ K). In displacements as large as classical thermal motion's, the cubic forces are 14% of the harmonic ones. The strongest bonds set that figure, which says little of a loosely held atom. Over all the modes, most of which carry little heat, the phonons' widths are on average 8.9% of their frequencies, and would be 4.6% without four-phonon scattering. Four-phonon collisions make 41% of the scattering of those that carry the heat.", "Half of the heat is carried by phonons below 53 cm⁻¹, and nine tenths below 301, in a spectrum that reaches 1041 and whose widest gap runs from 417 to 726. Half is carried by free paths of over 1.1 nm, in modes that hold 4.8% of the heat capacity. Half is carried by phonons that are faster than 1.6 km/s, and half by those that live longer than 0.77 ps. These medians follow whichever modes still carry the heat, so more scattering can raise them.", "By frequency, in steps of 50 cm⁻¹ from zero, the shares of the heat are 48, 18, 8, 7, 4, 4, 4 and 1%, with 5% above 400. By branch, counted from the lowest at each wavevector, the first 6 carry 12, 22, 9, 9, 2 and 2%, and the other 60 together 44%.", "These are the 8 modes with the largest shares of the heat on this mesh of 315 wavevectors, each with its number of equivalent wavevectors, its frequency, speed and lifetime, and their joint share: branch 2 at q = (1/9, 0, 0), ×2, 16 cm⁻¹, 2.6 km/s, 22 ps, 5.5%; branch 2 at q = (1/9, 0, 1/5), ×4, 24 cm⁻¹, 2.3 km/s, 7.2 ps, 2.6%; branch 1 at q = (1/9, 1/7, 1/5), ×8, 22 cm⁻¹, 2.0 km/s, 4.7 ps, 2.4%; branch 2 at q = (0, 0, 1/5), ×2, 19 cm⁻¹, 2.5 km/s, 8.2 ps, 2.2%; branch 2 at q = (0, 1/7, 1/5), ×4, 23 cm⁻¹, 2.0 km/s, 6.2 ps, 1.7%; branch 4 at q = (0, 0, 1/5), ×2, 35 cm⁻¹, 3.9 km/s, 2.2 ps, 1.5%; branch 2 at q = (1/9, 1/7, 0), ×4, 19 cm⁻¹, 2.2 km/s, 4.6 ps, 1.4%; branch 1 at q = (0, 0, 1/5), ×2, 11 cm⁻¹, 1.5 km/s, 12 ps, 1.2%. The modes nearest Γ also stand for the longer waves that the mesh misses, so their shares, and those of the lowest frequencies, depend on the mesh. The four-phonon rates are sampled at random, so the lifetime and share of a mode that is scattered mostly that way can be far off.", "It would be 40% higher without four-phonon scattering, the same with one isotope of each element, and 1% lower by relaxation times, which treat every collision as resisting the flow. Tunnelling between modes gives 62% of it, or 0.50 W/(m K), which is left out of the shares of the heat above. Our own correction for the longest sound waves, which phono3py's mesh samples poorly, gives 4% of the conductivity. In grains of 100 nm, whose walls scatter every phonon, it is 0.79 W/(m K), or 99% as much. That includes 0.50 W/(m K) of tunnelling, which was calculated again with the walls' scattering added to the modes' widths. Of the heat in those grains, tunnelling aside, half is carried below 58 cm⁻¹ and nine tenths below 307, and the lowest three branches carry 40%. With tunnelling, the conductivity within such a grain is 0.94 W/(m K) along a, 0.65 along b and 0.77 along c. Tunnelling isn't calculated again for the mean values without four-phonon scattering and with one isotope of each element, but is held at 0.50 W/(m K).", "By the fitted force constants, the lowest optical mode at Γ is 22 cm⁻¹, moving the atoms mostly along a, with 58% of its kinetic energy on W (49% on W2) and 34% on O (20% on O5); and the lowest mode of the waves that double the cell, at q = (0, 1/2, 0), is 6 cm⁻¹, moving the atoms mostly along a, with 60% of its kinetic energy on W (49% on W2 and 11% on W1) and 32% on O (15% on O4 and 11% on O5). Under 40 cm⁻¹ the fit can be off by tens of cm⁻¹, and can hide a weak instability. A mode can be low because its atoms are heavy, so these shares needn't show which atom is held most loosely.", "At 300 K its phonons are strongly damped. Heat then also shifts their frequencies, which is left out, and can change the value by a third or more. The widths and the four-phonon share may be too high, and the conductivity too low, since the crystal has stiff bonds, with phonons up to 1041 cm⁻¹, and where such bonds swing, as in a molecular ion, this method can overstate four-phonon scattering.", "In its harmonic spectrum, by frozen waves, a mode at Γ or on the zone's boundary is too soft, beside the calculation's noise, to be sure of its frequency or that it's real."]}, "run_times": {"this_property": ["Drawing of randomly displaced supercells: 3 s on 4 vCPUs (AMD EPYC).", "r²SCAN single point, 66 runs: from 6 s (88 atoms, 2 k-points) to 32 s (110 atoms, 6 k-points) on 16 vCPUs, summing to 16 min.", "r²SCAN single point, 8 runs: from 17 s (66 atoms, 2 k-points) to 32 s (110 atoms, 1 k-point) on 4 vCPUs (AMD EPYC), summing to 3.2 min.", "r²SCAN DFPT permittivity and Born charges with their ground state (22 atoms, 24 k-points, further k-points of its own for the field's response): 21 s on 16 vCPUs (AMD EPYC).", "phono3py and FourPhonon, phonon Boltzmann transport with three-phonon scattering and randomly sampled four-phonon processes, after a fit of force constants to given forces (22 atoms, 315 three-phonon q-points): 6.2 min on 16 vCPUs (AMD EPYC).", "Together these used 6.2 vCPU-hours."]}}